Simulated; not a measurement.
{"formula": "KCuUS3", "space_group": "Cmcm", "property": "electric field gradients and quadrupole couplings", "method": {"name": "r²SCAN", "program": "dft", "known_error": "In our tests on 74 crystals, none a known magnet or with a U, 83 quadrupole couplings lay typically 10% from the measured ones, but small ones can be far off, and in four salts with nearly degenerate d orbitals Fe's Mössbauer splittings were mostly 1.6 to 3 times too large."}, "notes": ["The gradients are for atoms at rest. Vzz is the tensor's principal value of largest size. A coupling is the size of eQVzz/h, for the isotope's tabulated quadrupole moment Q (Stone, IAEA, INDC(NDS)-0833, 2021). A site's number counts its element's sites in the structure's order.", "Spin–orbit coupling is left out, which can move the gradients at and beside U. In our tests it moved some heavy elements' by next to nothing, and Bi's in Bi₂Se₃ by over half.", "The gradients are those of the magnetic state, whose order, uneven filling of the orbitals or slight distortion can give a site a gradient or an asymmetry that the structure's symmetry forbids. Where it makes a site's atoms differ, the largest is given. An NQR line leaves out the hyperfine field of that order, which would split it.", "The remaining notes are on the crystal's structure and ground state.", "A partly filled 5f shell has several states in r²SCAN, and a calculation can end in one that is up to 0.1 eV per atom above the lowest, with another gap and another ranking of the magnetic orders.", "The ground state's moments on uranium are the spins alone, without the orbital moments that spin–orbit coupling brings. The real moments on uranium, and their order, may be quite different, or they may vanish.", "r²SCAN puts the filled 5f levels of uranium too high and the empty ones too low, so the real gap may be much wider than r²SCAN's.", "With spin–orbit coupling a gap in r²SCAN is usually too narrow, so it needn't be nearer the real one than the gap without.", "r²SCAN can choose the wrong magnetic order, or give one to a crystal that really has none."], "caution": "The crystal's structure or ground state is in some doubt; see the notes after the results.", "values": {"sites": {"K": {"Vzz_1e21_V_per_m2": -0.56, "asymmetry": 0.12, "isotope": "39K", "quadrupole_coupling_size_MHz": 0.822, "highest_NQR_line_MHz": 0.412}, "Cu": {"Vzz_1e21_V_per_m2": 0.72, "asymmetry": 0.31, "Vzz_axis": "along b", "isotope": "63Cu", "quadrupole_coupling_size_MHz": 3.81, "highest_NQR_line_MHz": 1.94}, "U": {"Vzz_1e21_V_per_m2": null}, "S1": {"Vzz_1e21_V_per_m2": 5.23, "asymmetry": 0.53, "isotope": "33S", "quadrupole_coupling_size_MHz": 8.78, "highest_NQR_line_MHz": 4.59}, "S2": {"Vzz_1e21_V_per_m2": 5.28, "asymmetry": 0.08, "isotope": "33S", "quadrupole_coupling_size_MHz": 8.86, "highest_NQR_line_MHz": 4.44}}}, "structure": {"cell": {"a": 3.978, "b": 13.945, "c": 10.383}, "sites": [["K", "4c", 0, 0.2572, 0.25], ["Cu", "4c", 0, 0.5341, 0.25], ["U", "4a", 0, 0, 0], ["S", "4c", 0, 0.9396, 0.25], ["S", "8f", 0, 0.3754, 0.5659]], "relaxed_in": "r²SCAN", "starting_structure": "a measured one from the Crystallography Open Database"}, "ground_state": {"method": "r²SCAN", "program": "dft", "energy_above_hull_meV_per_atom": 0, "magnetic_order": "ferromagnetic", "kind_of_order_is_decided_in_this_method": false}, "notes_on_the_results": {"notes": ["In 10²¹ V/m², Vzz comes out as −13.5 (asymmetry 0.10) at U. That isn't given as a value, since the f shell may be partly filled, and this calculation can't be relied on for which of its orbitals are filled.", "By Löwdin's projections, Cu's d orbitals hold 9.73 electrons, and dxy + dx²−y² − (dxz + dyz)/2 − dz² is −0.03, with z along the axis of Vzz. These counts move charge from anions to cations, so they compare only between sites with like neighbours, and to about 0.03 electron. A positive imbalance makes Vzz more positive, but uneven p orbitals, which aren't counted, often outweigh it.", "The remaining notes are on the crystal's structure and ground state.", "The magnetic order is undecided, since the states that were compared may fill their orbitals differently."]}, "run_times": {"this_property": ["r²SCAN single point with electric field gradients (12 atoms, 320 k-points, spin-polarised): 4.1 min on 16 vCPUs (AMD EPYC).", "r²SCAN single point (12 atoms, 320 k-points, spin-polarised): 4.8 min on 16 vCPUs (AMD EPYC).", "Together these used 2.4 vCPU-hours."]}}